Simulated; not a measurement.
{"formula": "Ti3GeC2", "space_group": "P6_3/mmc", "property": "the optical frequencies, with the atoms that move in each", "method": {"name": "lattice dynamics at Γ, starting from the crystal as relaxed in r²SCAN+rVV10", "program": "our DFT code", "run_in": "r²SCAN+rVV10", "as_run": ["Our DFT code calculated the vibrations at Γ from displacements in r²SCAN+rVV10, for the relaxed crystal."], "in_general": "The harmonic frequencies at the zone centre of the primitive cell are calculated in the ground state's own method and magnetic order, for a metal or an insulator. They leave out the longitudinal shift, anharmonicity and the rest of the zone, so they can't show that a crystal is stable. Against 15 or more crystals' measurements, r²SCAN's and HSE06's highest frequency was typically 2 or 3% off, more if soft. Our DFT code gives the force constants, or VASP the forces on displaced atoms, from which our own scripts take them. The scripts impose the crystal's symmetry and the acoustic sum rule, and find the modes."}, "notes": ["Our DFT code calculated the vibrations at Γ from displacements in r²SCAN+rVV10, for the relaxed crystal."], "structure": {"cell": {"a": 3.084, "c": 17.762}, "sites": [["Ti", "2a", 0, 0, 0], ["Ti", "4f", "1/3", "2/3", 0.133], ["Ge", "2b", 0, 0, 0.25], ["C", "4f", "1/3", "2/3", 0.572]], "relaxed_in": "r²SCAN+rVV10", "starting_structure": "a calculated one from the Materials Project"}, "values": {"lowest_optical_vibration_at_Γ_in_cm⁻¹": 86, "highest_vibration_at_Γ_without_the_longitudinal_shift_in_cm⁻¹": 681}, "notes_on_the_results": {"notes": ["Optical vibrations at Γ in cm⁻¹, each with the element that has the largest share of its kinetic energy: 86 (×2, 86% Ti), 92 (×2, 88% Ge), 127 (×2, 69% Ge), 134 (87% Ti), 158 (74% Ge), 186 (×2, 93% Ti), 187 (×2, 82% Ti), 245 (66% Ge), 275 (×2, 99% Ti), 277 (×2, 100% Ti), 279 (94% Ti), 303 (71% Ti), 404 (97% Ti), 413 (93% Ti), 567 (84% C), 573 (83% C), 621 (×2, 93% C), 622 (×2, 86% C), 622 (×2, 86% C), 623 (×2, 93% C), 670 (95% C), 681 (94% C).", "Each element's frequency in cm⁻¹, if one of its atoms moved in every primitive cell, all in step, with the other atoms held, as a root mean square over sites and directions: Ti 282, Ge 150 and C 592. That leaves out the forces between an atom and its own copies, the nearest 3.1 Å away, so an atom that moved alone could be far faster. The root mean square of all the frequencies at Γ, with the three acoustic ones as zero, is 400 cm⁻¹."]}, "run_times": {"this_calculation": ["Our DFT code, r²SCAN+rVV10 finite-difference Γ-point phonons with their ground state (12 atoms, 768 k-points): 1.9 min on 16 vCPUs (AMD EPYC)."]}}